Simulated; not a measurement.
{"formula": "AgCuIn2Se4", "space_group": "I-4", "property": "piezoelectric response", "method": {"name": "r²SCAN+rVV10, from the Berry phases and stresses of strained cells, the Born charges and the vibrations at Γ, at 0 K, with the response to a field in r²SCAN", "program": "dft", "known_error": "In our tests of r²SCAN on three crystals like wurtzite, d₃₃ was 2 to 20% from the measured one, and a soft crystal's coefficients, or those whose electrons' and atoms' parts largely cancel, can be much further off."}, "notes": ["The coefficients are the independent ones of one domain, in Voigt's notation, with x along a and y in the plane of a and b. e is for a held strain, and d for a free crystal.", "The remaining notes are on the crystal's structure and ground state.", "r²SCAN+rVV10 puts Cu's and Ag's filled d levels too high, so such a compound's gap is typically 0.6 to 1.1 eV too narrow, and can close."], "caution": "Some of these results are doubtful; see the notes after them.", "values": {"largest_longitudinal_e_C_per_m2": null, "largest_longitudinal_d_pC_per_N": null, "largest_shear_d_pC_per_N": null, "size_of_hydrostatic_d_pC_per_N": null, "largest_longitudinal_g_mV_m_per_N": null, "largest_thickness_coupling_k2_percent": null, "largest_shear_thickness_coupling_k2_percent": null, "largest_clamped_film_e31f_C_per_m2": null, "largest_harvesting_figure_GPa": null, "e_C_per_m2": null, "d_pC_per_N": null}, "structure": {"cell": {"a": 5.914, "c": 11.824}, "sites": [["Ag", "2a", 0, 0, 0], ["Cu", "2c", 0, 0.5, 0.25], ["In", "2b", 0, 0, 0.5], ["In", "2d", 0, 0.5, 0.75], ["Se", "8g", 0.234, 0.2628, 0.3678]], "relaxed_in": "r²SCAN+rVV10", "starting_structure": "a calculated one from the Materials Project"}, "ground_state": {"method": "r²SCAN+rVV10", "program": "dft", "energy_above_hull_meV_per_atom": 4, "magnetic_order": "none"}, "notes_on_the_results": {"notes": ["The numbers that follow are only as calculated, and are too unsure to count as results. In r²SCAN+rVV10 the least direct gap is only 0.11 eV, which is too small for us to rely on the response to a field. The response to a field didn't converge with the k-points. The DFT code puts the error of ε∞ at 12.", "Piezoelectric stress coefficients, with x along a and y in the plane of a and b: e₁₄ = −0.18, e₁₅ = 0.01, e₃₁ = 0.00 and e₃₆ = −0.14 C/m². Strain coefficients, for a free crystal, as calculated but too unsure to count: d₁₄ = −7.9, d₁₅ = 0.6, d₃₁ = −0.1 and d₃₆ = −5.5 pC/N.", "Elastic constants, with the atoms free and no field: C₁₁ = 72.1, C₁₂ = 52.3, C₁₃ = 53.3, C₃₃ = 74.5, C₄₄ = 23.2, C₆₆ = 25.2 and C₁₆ = 0.4 GPa.", "The longitudinal e is largest in size along (x, y, z) = (0.58, 0.58, 0.58), at −0.19 C/m². Of that, +0.77 comes from the electrons with the atoms held, and −0.96 from the atoms' shifts.", "A plate's most nearly longitudinal thickness vibration has a coupling k² of up to 0.3%, with the plate's normal along (x, y, z) = (0.56, 0.60, 0.57). Along it, the static permittivity with the cell held is 13.6, and the stiffness against stretching is 91 GPa. A shear thickness vibration's k² is up to 1.2%, with the normal along (x, y, z) = (0.68, 0.73, 0.00).", "In a film that its substrate holds in the plane, the transverse coefficient e₃₁,f, which is the charge on its faces for a stretch in the plane, is up to 0.21 C/m² in size, with the film's normal along (x, y, z) = (0.58, 0.58, 0.58). The harvesting figure e₃₁,f²/ε is up to 0.4 GPa, with the normal along (x, y, z) = (0.58, 0.58, 0.58), where the film's relative permittivity is 13.6.", "In size, the largest longitudinal d is 4.1 pC/N, along (x, y, z) = (0.58, 0.58, 0.58). The largest voltage coefficient g of a plate with electrodes on its faces, which is d over the free crystal's permittivity, both along its normal, is 33.7 mV m/N, along (x, y, z) = (0.58, 0.58, 0.57). The largest shear coefficient of any cut is 7.9 pC/N in size, with the field along (x, y, z) = (0.68, 0.73, 0.00), and the shear in a plane that contains the field. The crystal isn't polar, so an equal pressure on all sides gives no polarisation.", "The electrons' and the atoms' parts largely cancel, so e and the figures that follow from it are rough."]}, "run_times": {"this_property": ["r²SCAN+rVV10 finite-difference Γ-point phonons with their ground state (8 atoms, 200 k-points): 4.0 min on 16 vCPUs (AMD EPYC).", "r²SCAN DFPT permittivity and Born charges with their ground state (8 atoms, 200 k-points, 800-point k-mesh for the field's response in a reduced basis): 5.8 min on 16 vCPUs (AMD EPYC).", "r²SCAN DFPT permittivity and Born charges with their ground state (8 atoms, 800 k-points, 2,560-point k-mesh for the field's response in a reduced basis): 17 min on 32 vCPUs (Intel Xeon).", "r²SCAN+rVV10 single point with Berry-phase polarisation, 5 runs (8 atoms, 8×8×8 k-mesh): 57 s to 2.2 min each on 16 vCPUs, summing to 7.8 min.", "Together these used 14 vCPU-hours."]}}